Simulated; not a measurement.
{"material": "Ti₂Cu₃ on GaAs(110)", "family": "metallic compounds on III–V and II–VI semiconductors", "design": {"semiconductor": "GaAs", "face": "(110)", "contact": "Ti2Cu3"}, "name": "Ti₂Cu₃ on GaAs(110)", "semiconductor": "GaAs", "semiconductor_face": "(110)", "contact": "Ti2Cu3", "contact_structure": "relaxed from COD 1525232", "contact_space_group": "P4/nmm", "spin": "none, so any magnetic order is left out", "terminating_element": null, "segregated_element": null, "method": "Periodic cells of alternating semiconductor and contact, each with two interfaces and its own orientation of the contact, which takes the strain. The learned potential PET-MAD chose each cell's endings and arrangement. Our DFT code then relaxed all but the semiconductor's middle in r²SCAN (PAW, 480 eV). A barrier joins r²SCAN's Fermi level to the bulk's HSE06 band edges through the electrostatic potential in that middle, with spin–orbit coupling in the valence edge. It and the interface energy are means of the cell's two interfaces. The interface energy is against the bulk semiconductor and the strained contact, whose strain energy is the learned potential's, at the chemical potentials given, which are in the middle of any range that is left free, and against the pure element for any added atoms. That with no reservoir has each cell at the potentials that favour it least, of those that the two crystals allow. A relaxation has settled once its forces are under 0.12 eV/Å and the next step promises under 0.03 eV, or once they are under 0.35 eV/Å and two steps have gained under 0.03 eV.", "check_against_measurements": {"summary": "This method failed its comparison with measurements on such contacts. Against 47 published barriers of cleanly laid contacts on III–V crystals, nearly all pure metals and two on an antimony-covered face, it was 0.30 eV off (root mean square), and 0.19 eV too low on average. The difference between two contacts on one crystal was 0.22 eV off, which is worse than the 0.17 eV of predicting none, though the difference between two semiconductors under one metal did beat that. These compounds, the ordered alloys and interface energies are unchecked. So these values are this method's, and aren't known to be a real contact's.", "properties": {}}, "notes": ["arsenic's chemical potential is against its layers as r²SCAN relaxed them, which lie much further apart than in grey arsenic", "every interface is clean and at 0 K; the search lets the outer 3 to 4 Å of each crystal mix, which for a reactive metal can take up most or all of the contact, as that may be only 11 Å thick", "the search is short and can miss the lowest arrangement, and the barriers have no image lowering or band bending", "the k-mesh is shifted to leave out the zone's centre, so states at a band's very edge aren't sampled; a negative barrier means that the Fermi level lies in the band, and its size is rough", "VASP supplied the band edges' small steps from the k-mesh to the true extrema, and the spin–orbit shift"], "caution": "Some of these results are doubtful; see the notes after them.", "electron_barrier_eV": 0.46, "hole_barrier_eV": 0.76, "hse06_band_gap_eV": 1.23, "interface_energy_J_per_m2": 0.18, "interface_energy_with_no_reservoir_J_per_m2": 0.52, "values_are": "means over the cells", "cells_without_a_result": 0, "barrier_standard_error_eV": 0.08, "barrier_standard_error_is": "from the 0.14 eV by which such a contact's cells usually scatter", "chemical_potentials_against_the_elements_eV": {"Ga": -0.45, "As": -0.45, "Ti": -0.16, "Cu": -0.11}, "cells": [{"contact_face": "(001)", "contact_strains_percent": [4.8, -1.2], "area_angstrom2": 91.0, "formula": "As55Cu54Ga51Ti54", "electron_barrier_eV": 0.35, "hole_barrier_eV": 0.88, "interface_energy_J_per_m2": -0.04, "rough_electron_barriers_at_the_semiconductors_upper_and_lower_faces_from_the_field_in_its_middle_eV": [0.44, 0.25], "k_mesh": [4, 2, 1], "largest_force_eV_per_angstrom": 0.051, "relaxation_settled": true, "thickest_mixed_layer_angstrom": 2.9, "contact_atoms": 108, "contact_atoms_over_3.6_angstrom_from_the_semiconductors": 73, "structure_from_the_learned_potential": {"lattice_angstrom": [[4.01, 5.671, 0.0], [-12.029, 5.671, 0.0], [-0.694, -2.315, 42.565]], "species": ["Cu", "Cu", "Cu", "Cu", "Cu", "Cu", "Cu", "Cu", "Cu", "Ti", "Ti", "Ti", "Ti", "Ti", "Ti", "Ti", "Ti", "Ti", "As", "As", "Ga", "Ti", "Ti", "Ti", "Ti", "Ti", "Ti", "As", "As", "Ga", "Ga", "Ga", "As", "Ti", "Ti", "As", "As", "Ga", "As", "Ga", "As", "As", "Ga", "As", "As", "Ga", "Ga", "Ga", "Ga", "Ga", "Ga", "Ga", "As", "As", "As", "As", "Ga", "As", "Ga", "As", "Ga", "As", "Ga", "As", "Ga", "As", "Ga", "As", "Ga", "As", "Ga", "As", "Ga", "As", "Ga", "As", "Ga", "As", "Ga", "As", "Ga", "As", "Ga", "As", "Ga", "As", "Ga", "As", "Ga", "As", "Ga", "As", "Ga", "As", "Ga", "As", "Ga", "As", "Ga", "As", "Ga", "As", "Ga", "As", "Ga", "As", "Ga", "As", "Ga", "As", "Ga", "As", "As", "As", "As", "As", "Ga", "Ga", "Ga", "Ga", "Ga", "Ga", "Ga", "As", "Ti", "As", "As", "Ga", "As", "As", "Ga", "As", "As", "Ti", "Ti", "Ti", "Ti", "Ti", "Ti", "Ti", "Ti", "Ti", "Ti", "Ti", "Ti", "Ti", "Ti", "Ti", "Ti", "Ti", "Ti", "Cu", "Cu", "Cu", "Cu", "Cu", "Cu", "Cu", "Cu", "Cu", "Cu", "Cu", "Cu", "Cu", "Cu", "Cu", "Cu", "Cu", "Cu", "Ti", "Ti", "Ti", "Ti", "Ti", "Ti", "Ti", "Ti", "Ti", "Cu", "Cu", "Cu", "Cu", "Cu", "Cu", "Cu", "Cu", "Cu", "Cu", "Cu", "Cu", "Cu", "Cu", "Cu", "Cu", "Cu", "Cu", "Ti", "Ti", "Ti", "Ti", "Ti", "Ti", "Ti", "Ti", "Ti", "Cu", "Cu", "Cu", "Cu", "Cu", "Cu", "Cu", "Cu", "Cu"], "cartesian_positions_angstrom": [[-6.259, 7.609, -17.844], [-2.761, 6.469, -17.846], [-5.453, 10.133, -17.854], [-9.359, 8.176, -17.779], [3.108, 5.794, -17.764], [-3.565, 3.842, -17.758], [-6.738, 4.413, -17.751], [-0.116, 2.679, -17.739], [-0.015, 6.325, -17.721], [-7.549, 9.598, -16.559], [-1.482, 4.585, -16.507], [-8.204, 6.148, -16.528], [1.399, 4.305, -16.377], [-4.906, 5.656, -16.407], [-1.253, 8.244, -16.351], [-2.175, 1.785, -16.262], [-10.915, 6.776, -16.171], [-4.165, 8.588, -16.155], [-6.427, 7.579, -15.222], [-2.761, 6.429, -15.169], [3.174, 5.334, -14.78], [-8.905, 8.195, -14.578], [-3.448, 3.827, -14.619], [-0.289, 3.087, -14.487], [-0.185, 6.139, -14.521], [-6.792, 4.865, -14.543], [-5.999, 10.242, -14.255], [-2.205, 1.624, -13.661], [-10.869, 6.906, -13.576], [-1.587, 8.29, -13.525], [-4.713, 5.974, -13.443], [-4.074, 8.572, -13.093], [-8.229, 5.551, -12.554], [-6.561, 7.536, -12.491], [-2.201, 5.969, -12.307], [0.086, 4.619, -12.235], [-7.862, 9.723, -12.249], [-10.012, 8.57, -11.921], [-3.96, 4.104, -11.834], [-1.771, 3.04, -11.705], [-2.04, 7.207, -10.128], [-5.952, 7.182, -10.055], [-7.981, 11.209, -10.131], [-1.904, 1.378, -9.952], [-10.109, 7.127, -9.954], [-8.021, 5.836, -10.058], [-0.014, 5.802, -9.984], [-4.026, 5.691, -9.907], [-6.009, 8.511, -8.009], [-2.028, 8.533, -8.012], [-1.958, 2.826, -7.976], [-10.051, 8.53, -7.968], [-8.031, 4.289, -8.103], [-8.022, 9.903, -8.05], [0.0, 4.289, -8.043], [-3.984, 4.203, -7.991], [-8.019, 5.671, -6.015], [-6.015, 7.088, -6.015], [-4.01, 5.671, -6.015], [-2.005, 7.088, -6.015], [0.0, 0.0, -6.015], [-10.024, 7.088, -6.015], [0.0, 5.671, -6.015], [-2.005, 1.418, -6.015], [-6.015, 8.506, -4.01], [-8.019, 4.253, -4.01], [-6.015, 2.835, -4.01], [-4.01, 4.253, -4.01], [2.005, 2.835, -4.01], [-8.019, 9.924, -4.01], [-2.005, 2.835, -4.01], [0.0, 4.253, -4.01], [-8.019, 5.671, -2.005], [-6.015, 7.088, -2.005], [-4.01, 5.671, -2.005], [-2.005, 7.088, -2.005], [-12.029, 5.671, -2.005], [-10.024, 7.088, -2.005], [0.0, 5.671, -2.005], [-2.005, 1.418, -2.005], [-6.015, 8.506, 0.0], [-8.019, 4.253, 0.0], [-6.015, 2.835, 0.0], [-4.01, 4.253, 0.0], [2.005, 2.835, 0.0], [-8.019, 9.924, 0.0], [-2.005, 2.835, 0.0], [0.0, 4.253, 0.0], [-8.019, 5.671, 2.005], [-6.015, 7.088, 2.005], [-4.01, 5.671, 2.005], [-2.005, 7.088, 2.005], [0.0, 0.0, 2.005], [-10.024, 7.088, 2.005], [0.0, 5.671, 2.005], [-2.005, 1.418, 2.005], [-6.015, 8.506, 4.01], [-8.019, 4.253, 4.01], [-6.015, 2.835, 4.01], [-4.01, 4.253, 4.01], [-10.024, 8.506, 4.01], [-8.019, 9.924, 4.01], [-2.005, 2.835, 4.01], [0.0, 4.253, 4.01], [-8.019, 5.671, 6.015], [-6.015, 7.088, 6.015], [-4.01, 5.671, 6.015], [-2.005, 7.088, 6.015], [0.0, 0.0, 6.015], [-10.024, 7.088, 6.015], [0.0, 5.671, 6.015], [-2.005, 1.418, 6.015], [0.005, 4.215, 7.997], [-3.966, 4.285, 8.018], [-7.999, 9.974, 8.06], [-8.071, 4.296, 8.125], [-9.979, 8.537, 7.97], [-2.01, 8.574, 8.029], [-2.007, 2.799, 8.059], [-6.071, 8.439, 8.007], [-6.344, 6.643, 9.706], [-3.901, 5.968, 9.821], [-0.019, 5.744, 9.871], [-9.963, 7.165, 10.007], [-5.468, 10.448, 10.282], [-1.871, 7.307, 10.191], [-1.979, 1.438, 10.223], [-8.342, 10.95, 10.309], [-6.384, 8.324, 11.547], [-7.039, 4.87, 11.446], [-9.634, 8.986, 11.565], [-0.197, 3.869, 11.682], [-3.676, 4.286, 11.624], [0.522, 1.446, 12.181], [-8.373, 6.855, 12.428], [-4.995, 6.326, 12.468], [1.508, 5.555, 12.511], [-1.763, 5.768, 12.504], [-1.61, 8.714, 12.531], [-2.213, 2.598, 12.625], [-7.654, 10.127, 12.731], [-4.627, 9.396, 12.885], [-0.446, 3.95, 14.299], [-9.585, 8.918, 14.252], [-3.62, 4.408, 14.262], [-6.876, 5.139, 14.239], [-6.412, 8.038, 14.275], [-0.136, 7.113, 14.351], [-3.247, 7.539, 14.387], [3.138, 6.335, 14.422], [-9.968, 5.722, 14.413], [-2.155, 2.483, 15.687], [-1.873, 5.713, 15.701], [-5.594, 3.404, 15.693], [-4.936, 6.088, 15.69], [1.16, 5.366, 15.733], [-7.575, 9.835, 15.716], [-4.657, 9.478, 15.699], [-8.345, 7.19, 15.72], [0.758, 2.038, 15.777], [-0.234, 7.231, 16.953], [-0.538, 3.93, 16.965], [3.231, 6.089, 17.01], [-3.305, 7.633, 16.959], [-3.527, 4.231, 16.944], [-6.214, 7.935, 16.948], [-7.007, 5.305, 16.918], [-9.641, 9.149, 16.956], [-10.029, 5.756, 16.985], [-5.592, 3.345, 18.28], [-1.932, 5.789, 18.289], [-2.184, 2.416, 18.273], [-4.641, 9.534, 18.284], [-4.92, 6.137, 18.277], [-7.572, 9.901, 18.315], [-8.286, 7.118, 18.289], [1.139, 5.286, 18.322], [0.739, 2.021, 18.343], [-0.239, 7.237, 19.638], [-0.643, 3.968, 19.665], [3.233, 6.046, 19.676], [-3.357, 7.698, 19.639], [-3.481, 4.165, 19.626], [-6.175, 7.911, 19.626], [-6.974, 5.319, 19.632], [-9.634, 9.137, 19.678], [-10.042, 5.801, 19.654], [-5.617, 3.422, 20.858], [-2.009, 5.855, 20.864], [-2.107, 2.269, 20.868], [-4.706, 9.603, 20.855], [-4.825, 6.021, 20.864], [-7.494, 9.793, 20.898], [-8.322, 7.218, 20.857], [1.09, 5.353, 20.898], [0.655, 2.073, 20.911], [-0.222, 7.139, 22.22], [-0.62, 3.958, 22.25], [3.152, 6.124, 22.256], [-3.326, 7.683, 22.223], [-3.535, 4.252, 22.199], [-6.224, 7.994, 22.189], [-6.915, 5.216, 22.207], [-9.59, 9.03, 22.253], [-10.025, 5.792, 22.22], [-5.606, 3.386, 23.554], [-2.025, 5.884, 23.582], [-2.122, 2.276, 23.51], [-4.713, 9.614, 23.506], [-4.794, 6.003, 23.619], [-7.453, 9.767, 23.664], [-8.303, 7.18, 23.483], [1.074, 5.357, 23.63], [0.63, 2.093, 23.605]]}, "structure_relaxed_in_r2scan": {"lattice_angstrom": [[4.01, 5.671, 0.0], [-12.029, 5.671, 0.0], [-0.669, -2.324, 42.626]], "species": ["Cu", "Cu", "Cu", "Cu", "Cu", "Cu", "Cu", "Cu", "Cu", "Ti", "Ti", "Ti", "Ti", "Ti", "Ti", "Ti", "Ti", "Ti", "As", "As", "Ga", "Ti", "Ti", "Ti", "Ti", "Ti", "Ti", "As", "As", "Ga", "Ga", "Ga", "As", "Ti", "Ti", "As", "As", "Ga", "As", "Ga", "As", "As", "Ga", "As", "As", "Ga", "Ga", "Ga", "Ga", "Ga", "Ga", "Ga", "As", "As", "As", "As", "Ga", "As", "Ga", "As", "Ga", "As", "Ga", "As", "Ga", "As", "Ga", "As", "Ga", "As", "Ga", "As", "Ga", "As", "Ga", "As", "Ga", "As", "Ga", "As", "Ga", "As", "Ga", "As", "Ga", "As", "Ga", "As", "Ga", "As", "Ga", "As", "Ga", "As", "Ga", "As", "Ga", "As", "Ga", "As", "Ga", "As", "Ga", "As", "Ga", "As", "Ga", "As", "Ga", "As", "Ga", "As", "As", "As", "As", "As", "Ga", "Ga", "Ga", "Ga", "Ga", "Ga", "Ga", "As", "Ti", "As", "As", "Ga", "As", "As", "Ga", "As", "As", "Ti", "Ti", "Ti", "Ti", "Ti", "Ti", "Ti", "Ti", "Ti", "Ti", "Ti", "Ti", "Ti", "Ti", "Ti", "Ti", "Ti", "Ti", "Cu", "Cu", "Cu", "Cu", "Cu", "Cu", "Cu", "Cu", "Cu", "Cu", "Cu", "Cu", "Cu", "Cu", "Cu", "Cu", "Cu", "Cu", "Ti", "Ti", "Ti", "Ti", "Ti", "Ti", "Ti", "Ti", "Ti", "Cu", "Cu", "Cu", "Cu", "Cu", "Cu", "Cu", "Cu", "Cu", "Cu", "Cu", "Cu", "Cu", "Cu", "Cu", "Cu", "Cu", "Cu", "Ti", "Ti", "Ti", "Ti", "Ti", "Ti", "Ti", "Ti", "Ti", "Cu", "Cu", "Cu", "Cu", "Cu", "Cu", "Cu", "Cu", "Cu"], "cartesian_positions_angstrom": [[-6.225, 7.621, -17.861], [-2.818, 6.499, -17.857], [-5.431, 10.205, -17.903], [-9.343, 8.205, -17.787], [3.108, 5.762, -17.785], [-3.619, 3.848, -17.762], [-6.71, 4.392, -17.736], [-0.166, 2.678, -17.779], [-0.04, 6.305, -17.754], [-7.46, 9.578, -16.562], [-1.52, 4.58, -16.538], [-8.164, 6.189, -16.521], [1.348, 4.292, -16.421], [-4.93, 5.696, -16.366], [-1.283, 8.204, -16.362], [-2.23, 1.777, -16.293], [-10.91, 6.779, -16.208], [-4.24, 8.616, -16.166], [-6.458, 7.601, -15.168], [-2.754, 6.404, -15.18], [3.136, 5.386, -14.924], [-8.924, 8.289, -14.634], [-3.5, 3.774, -14.656], [-0.326, 3.017, -14.553], [-0.194, 6.073, -14.548], [-6.788, 4.87, -14.516], [-6.078, 10.128, -14.128], [-2.254, 1.617, -13.683], [-10.837, 6.875, -13.623], [-1.591, 8.241, -13.544], [-4.67, 5.918, -13.453], [-4.072, 8.49, -13.188], [-8.18, 5.348, -12.432], [-6.591, 7.41, -12.476], [-2.172, 5.949, -12.277], [0.101, 4.602, -12.242], [-7.808, 9.605, -12.16], [-10.041, 8.52, -11.956], [-4.002, 4.126, -11.791], [-1.8, 3.052, -11.762], [-2.026, 7.223, -10.111], [-5.931, 7.218, -10.025], [-7.991, 11.192, -10.156], [-1.912, 1.394, -9.986], [-10.106, 7.111, -9.951], [-7.998, 5.839, -10.025], [-0.017, 5.788, -10.003], [-4.006, 5.727, -9.866], [-6.017, 8.539, -7.996], [-2.021, 8.536, -8.0], [-1.958, 2.82, -7.997], [-10.054, 8.528, -7.982], [-8.02, 4.298, -8.07], [-8.032, 9.92, -8.037], [-0.001, 4.294, -8.04], [-3.982, 4.209, -7.978], [-8.019, 5.671, -6.015], [-6.015, 7.088, -6.015], [-4.01, 5.671, -6.015], [-2.005, 7.088, -6.015], [0.0, 0.0, -6.015], [-10.024, 7.088, -6.015], [0.0, 5.671, -6.015], [-2.005, 1.418, -6.015], [-6.015, 8.506, -4.01], [-8.019, 4.253, -4.01], [-6.015, 2.835, -4.01], [-4.01, 4.253, -4.01], [2.005, 2.835, -4.01], [-8.019, 9.924, -4.01], [-2.005, 2.835, -4.01], [0.0, 4.253, -4.01], [-8.019, 5.671, -2.005], [-6.015, 7.088, -2.005], [-4.01, 5.671, -2.005], [-2.005, 7.088, -2.005], [-12.029, 5.671, -2.005], [-10.024, 7.088, -2.005], [0.0, 5.671, -2.005], [-2.005, 1.418, -2.005], [-6.015, 8.506, 0.0], [-8.019, 4.253, 0.0], [-6.015, 2.835, 0.0], [-4.01, 4.253, 0.0], [2.005, 2.835, 0.0], [-8.019, 9.924, 0.0], [-2.005, 2.835, 0.0], [0.0, 4.253, 0.0], [-8.019, 5.671, 2.005], [-6.015, 7.088, 2.005], [-4.01, 5.671, 2.005], [-2.005, 7.088, 2.005], [0.0, 0.0, 2.005], [-10.024, 7.088, 2.005], [0.0, 5.671, 2.005], [-2.005, 1.418, 2.005], [-6.015, 8.506, 4.01], [-8.019, 4.253, 4.01], [-6.015, 2.835, 4.01], [-4.01, 4.253, 4.01], [-10.024, 8.506, 4.01], [-8.019, 9.924, 4.01], [-2.005, 2.835, 4.01], [0.0, 4.253, 4.01], [-8.019, 5.671, 6.015], [-6.015, 7.088, 6.015], [-4.01, 5.671, 6.015], [-2.005, 7.088, 6.015], [0.0, 0.0, 6.015], [-10.024, 7.088, 6.015], [0.0, 5.671, 6.015], [-2.005, 1.418, 6.015], [0.003, 4.211, 7.992], [-3.955, 4.288, 8.015], [-8.006, 9.958, 8.027], [-8.109, 4.255, 8.094], [-9.985, 8.526, 7.979], [-2.018, 8.59, 8.024], [-2.01, 2.781, 8.075], [-6.098, 8.403, 8.019], [-6.114, 6.733, 9.813], [-3.773, 5.956, 9.833], [0.036, 5.722, 9.891], [-9.908, 7.162, 10.003], [-5.397, 10.457, 10.313], [-1.787, 7.312, 10.148], [-1.938, 1.44, 10.216], [-8.335, 10.904, 10.271], [-6.394, 8.398, 11.577], [-6.987, 4.922, 11.414], [-9.674, 9.002, 11.549], [-0.222, 3.894, 11.709], [-3.678, 4.304, 11.63], [0.456, 1.423, 12.077], [-8.337, 6.905, 12.459], [-4.952, 6.378, 12.493], [1.48, 5.565, 12.555], [-1.816, 5.825, 12.548], [-1.607, 8.716, 12.531], [-2.247, 2.586, 12.645], [-7.712, 10.154, 12.746], [-4.597, 9.461, 12.88], [-0.48, 3.981, 14.309], [-9.597, 8.921, 14.268], [-3.63, 4.434, 14.272], [-6.849, 5.186, 14.243], [-6.388, 8.099, 14.283], [-0.142, 7.12, 14.363], [-3.247, 7.598, 14.391], [3.152, 6.389, 14.382], [-9.998, 5.807, 14.368], [-2.181, 2.507, 15.687], [-1.917, 5.76, 15.712], [-5.574, 3.417, 15.698], [-4.92, 6.138, 15.697], [1.186, 5.337, 15.719], [-7.599, 9.902, 15.694], [-4.662, 9.556, 15.69], [-8.298, 7.182, 15.712], [0.712, 2.099, 15.798], [-0.232, 7.222, 16.964], [-0.589, 3.985, 16.973], [3.219, 6.113, 17.006], [-3.314, 7.696, 16.966], [-3.52, 4.238, 16.952], [-6.198, 7.983, 16.943], [-6.978, 5.319, 16.922], [-9.608, 9.131, 16.971], [-10.038, 5.811, 16.972], [-5.573, 3.364, 18.291], [-1.956, 5.816, 18.303], [-2.189, 2.409, 18.284], [-4.64, 9.579, 18.286], [-4.911, 6.158, 18.277], [-7.561, 9.927, 18.314], [-8.258, 7.135, 18.293], [1.153, 5.281, 18.322], [0.721, 2.047, 18.35], [-0.24, 7.227, 19.667], [-0.666, 3.988, 19.682], [3.222, 6.066, 19.696], [-3.362, 7.736, 19.668], [-3.486, 4.179, 19.65], [-6.166, 7.949, 19.647], [-6.948, 5.332, 19.654], [-9.611, 9.127, 19.701], [-10.041, 5.841, 19.677], [-5.612, 3.421, 20.88], [-2.022, 5.872, 20.885], [-2.124, 2.278, 20.884], [-4.688, 9.646, 20.873], [-4.812, 6.046, 20.871], [-7.489, 9.825, 20.908], [-8.296, 7.215, 20.881], [1.087, 5.34, 20.912], [0.651, 2.095, 20.922], [-0.223, 7.144, 22.254], [-0.64, 3.953, 22.266], [3.149, 6.119, 22.278], [-3.331, 7.694, 22.262], [-3.541, 4.25, 22.228], [-6.198, 8.02, 22.205], [-6.875, 5.242, 22.236], [-9.567, 9.038, 22.292], [-10.02, 5.812, 22.253], [-5.606, 3.391, 23.61], [-2.019, 5.866, 23.618], [-2.14, 2.281, 23.553], [-4.678, 9.658, 23.555], [-4.778, 6.024, 23.658], [-7.444, 9.8, 23.695], [-8.268, 7.183, 23.533], [1.054, 5.344, 23.659], [0.622, 2.098, 23.626]]}}, {"contact_face": "(001)", "contact_strains_percent": [4.8, -1.2], "area_angstrom2": 90.9, "formula": "As56Cu54Ga56Ti57", "electron_barrier_eV": 0.56, "hole_barrier_eV": 0.66, "interface_energy_J_per_m2": 0.31, "k_mesh": [4, 4, 1], "largest_force_eV_per_angstrom": 0.079, "relaxation_settled": true, "thickest_mixed_layer_angstrom": 2.1, "contact_atoms": 111, "contact_atoms_over_3.6_angstrom_from_the_semiconductors": 74, "structure_from_the_learned_potential": {"lattice_angstrom": [[8.019, 5.671, 0.0], [-8.019, 5.671, 0.0], [4.222, -2.504, 44.974]], "species": ["Cu", "Cu", "Cu", "Cu", "Cu", "Cu", "Cu", "Cu", "Cu", "Ti", "Ti", "Ti", "Ti", "Ti", "Ti", "Ti", "Ti", "Ti", "Ti", "Ti", "Ti", "Ti", "Ti", "Ti", "Ti", "Ti", "Ti", "As", "As", "As", "As", "Ga", "Ga", "Ga", "Ga", "As", "Ti", "Ti", "Ga", "As", "As", "Ga", "As", "Ga", "Ga", "Ga", "As", "Ga", "Ga", "Ga", "As", "As", "As", "Ga", "As", "Ga", "As", "Ga", "As", "Ga", "As", "Ga", "As", "Ga", "As", "Ga", "As", "Ga", "As", "Ga", "As", "Ga", "As", "Ga", "As", "Ga", "As", "Ga", "As", "Ga", "As", "Ga", "As", "Ga", "As", "Ga", "As", "Ga", "As", "Ga", "As", "Ga", "As", "Ga", "As", "Ga", "As", "Ga", "As", "Ga", "As", "Ga", "As", "Ga", "As", "Ga", "As", "Ga", "As", "As", "As", "As", "As", "Ga", "Ga", "Ga", "Ga", "Ga", "Ga", "Ga", "Ga", "As", "As", "As", "As", "As", "Ga", "Ga", "As", "As", "Ga", "As", "Ga", "Ti", "Ga", "Ga", "As", "Ga", "Ga", "As", "As", "As", "Ti", "Ti", "Ti", "Ti", "Ti", "Ti", "Ti", "Ti", "Ti", "Ti", "Ti", "Ti", "Ti", "Ti", "Ti", "Ti", "Ti", "Ti", "Cu", "Cu", "Cu", "Cu", "Cu", "Cu", "Cu", "Cu", "Cu", "Cu", "Cu", "Cu", "Cu", "Cu", "Cu", "Cu", "Cu", "Cu", "Ti", "Ti", "Ti", "Ti", "Ti", "Ti", "Ti", "Ti", "Ti", "Cu", "Cu", "Cu", "Cu", "Cu", "Cu", "Cu", "Cu", "Cu", "Cu", "Cu", "Cu", "Cu", "Cu", "Cu", "Cu", "Cu", "Cu", "Ti", "Ti", "Ti", "Ti", "Ti", "Ti", "Ti", "Ti", "Ti", "Cu", "Cu", "Cu", "Cu", "Cu", "Cu", "Cu", "Cu", "Cu"], "cartesian_positions_angstrom": [[-4.584, 6.98, -16.95], [-1.906, 5.022, -16.942], [0.753, 3.152, -16.906], [1.597, 10.053, -16.89], [4.329, 8.139, -16.868], [6.964, 6.281, -16.857], [-0.055, 7.611, -16.863], [-2.776, 9.522, -16.84], [2.572, 5.74, -16.83], [-4.157, 4.713, -15.699], [-6.828, 6.621, -15.571], [0.294, 5.343, -15.567], [-2.337, 7.262, -15.587], [2.995, 3.487, -15.481], [-1.482, 2.817, -15.453], [-0.528, 9.797, -15.375], [4.782, 6.028, -15.372], [2.12, 7.908, -15.327], [-4.537, 6.813, -14.004], [0.746, 3.173, -13.94], [-2.056, 5.073, -13.909], [-0.157, 7.391, -13.903], [-2.795, 9.455, -13.788], [1.789, 10.306, -13.716], [4.37, 8.403, -13.698], [2.43, 5.614, -13.685], [7.133, 6.337, -13.528], [2.985, 3.273, -12.712], [-0.459, 9.549, -12.627], [4.71, 6.056, -12.662], [0.084, 5.219, -12.418], [-2.438, 7.262, -12.354], [2.036, 8.015, -12.39], [-1.325, 3.001, -12.288], [1.322, 1.325, -12.164], [-4.124, 4.931, -12.144], [-2.333, 9.933, -10.891], [0.427, 10.688, -10.532], [6.564, 6.899, -10.282], [1.995, 7.311, -9.996], [-2.043, 7.203, -9.91], [0.046, 5.817, -9.966], [-6.172, 6.884, -9.724], [-4.023, 5.719, -9.8], [4.102, 6.125, -9.843], [-1.986, 2.665, -8.176], [-0.049, 10.017, -8.098], [1.942, 2.894, -7.979], [1.97, 8.613, -7.921], [-2.003, 8.602, -7.883], [-0.065, 4.268, -8.058], [3.976, 4.29, -8.093], [-3.938, 4.172, -7.954], [-4.01, 5.671, -6.015], [2.005, 7.088, -6.015], [0.0, 0.0, -6.015], [-2.005, 7.088, -6.015], [0.0, 5.671, -6.015], [-2.005, 1.418, -6.015], [4.01, 5.671, -6.015], [2.005, 1.418, -6.015], [-2.005, 8.506, -4.01], [-4.01, 4.253, -4.01], [2.005, 2.835, -4.01], [0.0, 9.924, -4.01], [2.005, 8.506, -4.01], [0.0, 4.253, -4.01], [-2.005, 2.835, -4.01], [4.01, 4.253, -4.01], [-8.019, 5.671, -2.005], [-2.005, 7.088, -2.005], [4.01, 5.671, -2.005], [2.005, 1.418, -2.005], [-4.01, 5.671, -2.005], [2.005, 7.088, -2.005], [0.0, 5.671, -2.005], [6.015, 7.088, -2.005], [2.005, 2.835, 0.0], [0.0, 9.924, 0.0], [-2.005, 2.835, 0.0], [4.01, 4.253, 0.0], [-2.005, 8.506, 0.0], [-4.01, 4.253, 0.0], [2.005, 8.506, 0.0], [0.0, 4.253, 0.0], [4.01, 5.671, 2.005], [-6.015, 7.088, 2.005], [0.0, 5.671, 2.005], [-2.005, 1.418, 2.005], [0.0, 0.0, 2.005], [-2.005, 7.088, 2.005], [-4.01, 5.671, 2.005], [2.005, 7.088, 2.005], [-2.005, 2.835, 4.01], [4.01, 4.253, 4.01], [2.005, 8.506, 4.01], [0.0, 4.253, 4.01], [2.005, 2.835, 4.01], [0.0, 9.924, 4.01], [-2.005, 8.506, 4.01], [-4.01, 4.253, 4.01], [0.0, 5.671, 6.015], [-2.005, 1.418, 6.015], [-4.01, 5.671, 6.015], [2.005, 7.088, 6.015], [4.01, 5.671, 6.015], [-6.015, 7.088, 6.015], [0.0, 0.0, 6.015], [-2.005, 7.088, 6.015], [-4.014, 4.245, 8.0], [0.01, 9.923, 8.011], [4.002, 4.229, 8.029], [-0.008, 4.259, 8.042], [-2.003, 2.839, 8.0], [1.997, 8.5, 8.011], [-1.991, 8.508, 8.03], [1.988, 2.827, 8.037], [-3.994, 5.778, 9.898], [4.018, 5.642, 10.028], [0.013, 11.309, 10.026], [-0.054, 5.675, 10.059], [6.007, 7.032, 9.96], [1.994, 7.032, 10.003], [-1.995, 7.153, 10.093], [-6.024, 7.105, 10.088], [-3.896, 4.468, 11.922], [-2.046, 2.837, 11.855], [1.932, 8.455, 11.962], [-0.026, 9.938, 12.043], [-0.019, 4.193, 12.053], [2.058, 2.927, 12.06], [4.067, 4.317, 12.121], [-2.104, 8.322, 12.337], [-4.773, 3.611, 14.04], [-3.006, 5.968, 14.087], [-7.355, 5.424, 14.235], [-2.331, 2.025, 14.22], [4.139, 5.183, 14.432], [-0.68, 4.474, 14.407], [2.176, 2.288, 14.566], [1.663, 7.088, 14.684], [-1.171, 9.068, 14.915], [-3.492, 8.371, 15.673], [1.804, 4.695, 15.71], [-0.762, 6.73, 15.746], [-0.097, 2.147, 15.794], [-5.203, 5.803, 15.877], [6.339, 5.598, 15.92], [-2.711, 4.084, 15.968], [3.818, 7.331, 16.028], [1.084, 9.166, 16.047], [2.286, 2.488, 17.392], [-0.352, 4.443, 17.431], [4.073, 4.997, 17.408], [1.452, 6.894, 17.531], [-1.287, 8.852, 17.556], [-3.022, 6.353, 17.568], [-7.491, 5.715, 17.645], [-4.787, 3.778, 17.713], [-2.118, 1.951, 17.78], [1.881, 4.67, 18.871], [-3.539, 8.543, 18.895], [-0.78, 6.633, 18.915], [0.153, 2.288, 18.947], [-5.249, 6.029, 18.959], [6.268, 5.347, 18.963], [0.944, 9.117, 18.97], [3.647, 7.169, 18.98], [-2.534, 4.212, 18.995], [-3.028, 6.381, 20.207], [-1.293, 8.822, 20.2], [-7.508, 5.696, 20.218], [-0.325, 4.454, 20.176], [1.429, 6.908, 20.195], [-4.799, 3.772, 20.259], [2.334, 2.531, 20.18], [4.074, 5.026, 20.18], [-2.135, 1.937, 20.282], [-2.576, 4.144, 21.57], [-0.804, 6.639, 21.531], [0.965, 9.14, 21.547], [0.097, 2.236, 21.545], [1.878, 4.732, 21.518], [3.648, 7.25, 21.569], [-5.262, 5.996, 21.546], [-3.488, 8.537, 21.541], [6.313, 5.375, 21.551], [-3.035, 6.348, 22.897], [-1.258, 8.845, 22.896], [-7.489, 5.684, 22.892], [-0.338, 4.45, 22.888], [1.414, 6.932, 22.895], [-4.82, 3.793, 22.907], [2.324, 2.536, 22.888], [4.099, 5.06, 22.902], [-2.142, 1.917, 22.906], [-2.594, 4.127, 24.144], [-0.812, 6.662, 24.139], [0.971, 9.145, 24.143], [0.086, 2.226, 24.129], [1.89, 4.749, 24.132], [3.634, 7.264, 24.154], [-5.259, 5.997, 24.139], [-3.468, 8.546, 24.145], [6.33, 5.38, 24.146], [-3.036, 6.33, 25.49], [-1.248, 8.863, 25.513], [-7.481, 5.686, 25.492], [-0.359, 4.45, 25.468], [1.412, 6.951, 25.506], [-4.827, 3.795, 25.508], [2.322, 2.541, 25.474], [4.112, 5.076, 25.506], [-2.159, 1.91, 25.491], [-2.598, 4.107, 26.809], [-0.805, 6.687, 26.834], [0.968, 9.149, 26.853], [0.066, 2.22, 26.757], [1.898, 4.763, 26.809], [3.625, 7.266, 26.854], [-5.266, 5.986, 26.841], [-3.458, 8.547, 26.818], [6.355, 5.394, 26.864]]}, "structure_relaxed_in_r2scan": {"lattice_angstrom": [[8.019, 5.671, 0.0], [-8.019, 5.671, 0.0], [4.186, -2.573, 45.044]], "species": ["Cu", "Cu", "Cu", "Cu", "Cu", "Cu", "Cu", "Cu", "Cu", "Ti", "Ti", "Ti", "Ti", "Ti", "Ti", "Ti", "Ti", "Ti", "Ti", "Ti", "Ti", "Ti", "Ti", "Ti", "Ti", "Ti", "Ti", "As", "As", "As", "As", "Ga", "Ga", "Ga", "Ga", "As", "Ti", "Ti", "Ga", "As", "As", "Ga", "As", "Ga", "Ga", "Ga", "As", "Ga", "Ga", "Ga", "As", "As", "As", "Ga", "As", "Ga", "As", "Ga", "As", "Ga", "As", "Ga", "As", "Ga", "As", "Ga", "As", "Ga", "As", "Ga", "As", "Ga", "As", "Ga", "As", "Ga", "As", "Ga", "As", "Ga", "As", "Ga", "As", "Ga", "As", "Ga", "As", "Ga", "As", "Ga", "As", "Ga", "As", "Ga", "As", "Ga", "As", "Ga", "As", "Ga", "As", "Ga", "As", "Ga", "As", "Ga", "As", "Ga", "As", "As", "As", "As", "As", "Ga", "Ga", "Ga", "Ga", "Ga", "Ga", "Ga", "Ga", "As", "As", "As", "As", "As", "Ga", "Ga", "As", "As", "Ga", "As", "Ga", "Ti", "Ga", "Ga", "As", "Ga", "Ga", "As", "As", "As", "Ti", "Ti", "Ti", "Ti", "Ti", "Ti", "Ti", "Ti", "Ti", "Ti", "Ti", "Ti", "Ti", "Ti", "Ti", "Ti", "Ti", "Ti", "Cu", "Cu", "Cu", "Cu", "Cu", "Cu", "Cu", "Cu", "Cu", "Cu", "Cu", "Cu", "Cu", "Cu", "Cu", "Cu", "Cu", "Cu", "Ti", "Ti", "Ti", "Ti", "Ti", "Ti", "Ti", "Ti", "Ti", "Cu", "Cu", "Cu", "Cu", "Cu", "Cu", "Cu", "Cu", "Cu", "Cu", "Cu", "Cu", "Cu", "Cu", "Cu", "Cu", "Cu", "Cu", "Ti", "Ti", "Ti", "Ti", "Ti", "Ti", "Ti", "Ti", "Ti", "Cu", "Cu", "Cu", "Cu", "Cu", "Cu", "Cu", "Cu", "Cu"], "cartesian_positions_angstrom": [[-4.497, 6.965, -16.905], [-1.812, 5.053, -16.926], [0.868, 3.164, -16.926], [1.747, 10.068, -16.861], [4.41, 8.201, -16.875], [7.057, 6.278, -16.877], [0.016, 7.624, -16.855], [-2.68, 9.524, -16.841], [2.685, 5.742, -16.857], [-4.026, 4.733, -15.542], [-6.757, 6.634, -15.575], [0.429, 5.377, -15.602], [-2.256, 7.259, -15.551], [3.076, 3.515, -15.506], [-1.376, 2.846, -15.533], [-0.443, 9.791, -15.401], [4.876, 6.054, -15.402], [2.241, 7.919, -15.34], [-4.527, 6.88, -13.974], [0.811, 3.211, -13.968], [-1.792, 5.066, -13.912], [-0.03, 7.403, -13.88], [-2.747, 9.484, -13.829], [1.78, 10.302, -13.721], [4.577, 8.355, -13.682], [2.547, 5.632, -13.675], [7.23, 6.333, -13.658], [3.056, 3.298, -12.689], [-0.473, 9.57, -12.673], [4.848, 6.089, -12.669], [0.271, 5.24, -12.349], [-2.308, 7.244, -12.469], [2.235, 8.088, -12.369], [-1.022, 2.941, -12.056], [1.291, 1.397, -12.14], [-3.944, 4.925, -12.291], [-2.328, 9.914, -10.914], [0.502, 10.667, -10.579], [6.596, 6.894, -10.223], [2.072, 7.326, -9.986], [-2.008, 7.223, -9.977], [0.09, 5.829, -9.948], [-6.125, 6.864, -9.732], [-3.967, 5.688, -9.913], [4.157, 6.109, -9.777], [-2.04, 2.648, -8.161], [-0.05, 10.009, -8.115], [1.94, 2.898, -7.989], [1.982, 8.631, -7.929], [-1.996, 8.579, -7.911], [-0.075, 4.262, -8.052], [3.985, 4.273, -8.069], [-3.942, 4.213, -7.976], [-4.01, 5.671, -6.015], [2.005, 7.088, -6.015], [0.0, 0.0, -6.015], [-2.005, 7.088, -6.015], [0.0, 5.671, -6.015], [-2.005, 1.418, -6.015], [4.01, 5.671, -6.015], [2.005, 1.418, -6.015], [-2.005, 8.506, -4.01], [-4.01, 4.253, -4.01], [2.005, 2.835, -4.01], [0.0, 9.924, -4.01], [2.005, 8.506, -4.01], [0.0, 4.253, -4.01], [-2.005, 2.835, -4.01], [4.01, 4.253, -4.01], [-8.019, 5.671, -2.005], [-2.005, 7.088, -2.005], [4.01, 5.671, -2.005], [2.005, 1.418, -2.005], [-4.01, 5.671, -2.005], [2.005, 7.088, -2.005], [0.0, 5.671, -2.005], [6.015, 7.088, -2.005], [2.005, 2.835, 0.0], [0.0, 9.924, 0.0], [-2.005, 2.835, 0.0], [4.01, 4.253, 0.0], [-2.005, 8.506, 0.0], [-4.01, 4.253, 0.0], [2.005, 8.506, 0.0], [0.0, 4.253, 0.0], [4.01, 5.671, 2.005], [-6.015, 7.088, 2.005], [0.0, 5.671, 2.005], [-2.005, 1.418, 2.005], [0.0, 0.0, 2.005], [-2.005, 7.088, 2.005], [-4.01, 5.671, 2.005], [2.005, 7.088, 2.005], [-2.005, 2.835, 4.01], [4.01, 4.253, 4.01], [2.005, 8.506, 4.01], [0.0, 4.253, 4.01], [2.005, 2.835, 4.01], [0.0, 9.924, 4.01], [-2.005, 8.506, 4.01], [-4.01, 4.253, 4.01], [0.0, 5.671, 6.015], [-2.005, 1.418, 6.015], [-4.01, 5.671, 6.015], [2.005, 7.088, 6.015], [4.01, 5.671, 6.015], [-6.015, 7.088, 6.015], [0.0, 0.0, 6.015], [-2.005, 7.088, 6.015], [-4.016, 4.226, 7.984], [0.014, 9.934, 8.01], [3.989, 4.24, 8.026], [-0.002, 4.269, 8.034], [-1.993, 2.842, 8.007], [1.989, 8.483, 8.032], [-1.991, 8.54, 8.005], [1.98, 2.826, 8.039], [-3.984, 5.8, 9.832], [4.016, 5.633, 10.048], [0.006, 11.293, 10.05], [-0.046, 5.686, 10.048], [6.001, 7.03, 9.955], [1.998, 7.058, 10.05], [-1.985, 7.171, 10.026], [-6.025, 7.104, 10.08], [-3.854, 4.549, 11.9], [-2.073, 2.805, 11.882], [1.882, 8.537, 12.004], [-0.112, 9.949, 12.086], [-0.033, 4.166, 12.001], [2.067, 2.916, 12.08], [4.082, 4.298, 12.125], [-2.246, 8.132, 12.346], [-4.538, 3.445, 13.981], [-2.902, 5.949, 13.905], [-7.226, 5.431, 14.211], [-2.21, 2.027, 14.292], [4.171, 5.136, 14.469], [-0.576, 4.428, 14.367], [2.245, 2.243, 14.534], [1.696, 6.984, 14.707], [-1.135, 8.962, 14.954], [-3.436, 8.335, 15.761], [1.875, 4.634, 15.785], [-0.732, 6.642, 15.83], [-0.001, 2.117, 15.838], [-5.095, 5.761, 15.898], [6.428, 5.513, 15.904], [-2.642, 4.164, 15.98], [3.831, 7.294, 16.058], [1.149, 9.148, 16.015], [2.352, 2.442, 17.467], [-0.282, 4.404, 17.514], [4.153, 4.957, 17.479], [1.512, 6.864, 17.555], [-1.21, 8.814, 17.597], [-2.964, 6.305, 17.648], [-7.405, 5.669, 17.639], [-4.727, 3.756, 17.715], [-2.054, 1.908, 17.7], [1.955, 4.651, 18.918], [-3.468, 8.498, 18.952], [-0.705, 6.603, 18.964], [0.181, 2.216, 18.978], [-5.19, 5.986, 19.006], [6.359, 5.326, 18.977], [1.012, 9.074, 18.99], [3.718, 7.149, 18.984], [-2.472, 4.126, 19.023], [-2.959, 6.308, 20.267], [-1.225, 8.791, 20.237], [-7.433, 5.648, 20.258], [-0.262, 4.399, 20.228], [1.517, 6.876, 20.23], [-4.738, 3.735, 20.288], [2.372, 2.49, 20.218], [4.155, 5.005, 20.22], [-2.074, 1.877, 20.279], [-2.501, 4.085, 21.605], [-0.724, 6.599, 21.575], [1.031, 9.096, 21.582], [0.15, 2.188, 21.584], [1.947, 4.695, 21.564], [3.724, 7.212, 21.593], [-5.199, 5.952, 21.594], [-3.43, 8.488, 21.577], [6.38, 5.328, 21.587], [-2.963, 6.287, 22.951], [-1.2, 8.796, 22.954], [-7.428, 5.646, 22.954], [-0.276, 4.398, 22.951], [1.497, 6.898, 22.958], [-4.747, 3.745, 22.96], [2.371, 2.488, 22.945], [4.165, 5.017, 22.956], [-2.077, 1.863, 22.964], [-2.518, 4.064, 24.19], [-0.734, 6.602, 24.184], [1.037, 9.109, 24.186], [0.142, 2.184, 24.186], [1.948, 4.702, 24.182], [3.718, 7.216, 24.196], [-5.197, 5.95, 24.187], [-3.419, 8.486, 24.182], [6.39, 5.33, 24.193], [-2.966, 6.273, 25.537], [-1.182, 8.802, 25.562], [-7.428, 5.647, 25.558], [-0.29, 4.395, 25.546], [1.493, 6.913, 25.571], [-4.759, 3.741, 25.561], [2.376, 2.491, 25.539], [4.17, 5.022, 25.566], [-2.079, 1.852, 25.568], [-2.533, 4.048, 26.866], [-0.733, 6.607, 26.896], [1.034, 9.118, 26.917], [0.141, 2.187, 26.886], [1.942, 4.71, 26.884], [3.72, 7.212, 26.927], [-5.198, 5.94, 26.882], [-3.404, 8.493, 26.866], [6.392, 5.324, 26.935]]}}, {"contact_face": "(001)", "contact_strains_percent": [1.5, -4.3], "area_angstrom2": 113.7, "formula": "As68Cu72Ga66Ti69", "electron_barrier_eV": 0.48, "hole_barrier_eV": 0.75, "interface_energy_J_per_m2": 0.28, "rough_electron_barriers_at_the_semiconductors_upper_and_lower_faces_from_the_field_in_its_middle_eV": [0.65, 0.3], "k_mesh": [4, 2, 1], "largest_force_eV_per_angstrom": 0.055, "relaxation_settled": true, "thickest_mixed_layer_angstrom": 2.7, "contact_atoms": 141, "contact_atoms_over_3.6_angstrom_from_the_semiconductors": 90, "structure_from_the_learned_potential": {"lattice_angstrom": [[-8.019, 5.671, 0.0], [-4.01, -11.341, 0.0], [-1.624, 7.364, 43.369]], "species": ["Cu", "Cu", "Cu", "Cu", "Cu", "Cu", "Cu", "Cu", "Cu", "Cu", "Cu", "Cu", "Ti", "Ti", "Ti", "Ti", "Ti", "Ti", "Ti", "Ti", "Ti", "Ti", "Ti", "Ti", "Ga", "As", "Ga", "Ga", "Ti", "Ti", "Ti", "Ti", "Ti", "Ti", "Ti", "Ti", "As", "As", "As", "Ti", "Ti", "As", "As", "Ga", "As", "Ga", "As", "As", "Ga", "Ga", "Ga", "Ga", "Ga", "Ga", "Ga", "As", "Ga", "As", "As", "As", "As", "Ga", "As", "Ga", "As", "Ga", "As", "Ga", "As", "Ga", "As", "Ga", "As", "Ga", "As", "Ga", "As", "Ga", "As", "Ga", "As", "Ga", "As", "Ga", "As", "Ga", "As", "Ga", "As", "Ga", "As", "Ga", "As", "Ga", "As", "Ga", "As", "Ga", "As", "Ga", "As", "Ga", "As", "Ga", "As", "Ga", "As", "Ga", "As", "Ga", "As", "Ga", "As", "Ga", "As", "Ga", "As", "Ga", "As", "Ga", "As", "Ga", "As", "Ga", "As", "Ga", "As", "Ga", "As", "Ga", "As", "As", "As", "As", "As", "As", "Ga", "Ga", "Ga", "Ga", "Ga", "Ga", "Ga", "Ga", "As", "As", "Ga", "Ga", "As", "As", "As", "Ga", "Ga", "As", "As", "Ga", "Ga", "Ga", "As", "As", "As", "Ga", "Ga", "Ti", "Ti", "As", "Ti", "Ti", "As", "Ti", "As", "Ti", "Ti", "Ti", "Ti", "Ti", "Ti", "As", "Ga", "Ti", "Ti", "Ti", "Ti", "Ti", "Ti", "Ti", "Ti", "Ti", "Ti", "Ti", "Ti", "Cu", "Cu", "Cu", "Cu", "Cu", "Cu", "Cu", "Cu", "Cu", "Cu", "Cu", "Cu", "Cu", "Cu", "Cu", "Cu", "Cu", "Cu", "Cu", "Cu", "Cu", "Cu", "Cu", "Cu", "Ti", "Ti", "Ti", "Ti", "Ti", "Ti", "Ti", "Ti", "Ti", "Ti", "Ti", "Ti", "Cu", "Cu", "Cu", "Cu", "Cu", "Cu", "Cu", "Cu", "Cu", "Cu", "Cu", "Cu", "Cu", "Cu", "Cu", "Cu", "Cu", "Cu", "Cu", "Cu", "Cu", "Cu", "Cu", "Cu", "Ti", "Ti", "Ti", "Ti", "Ti", "Ti", "Ti", "Ti", "Ti", "Ti", "Ti", "Ti", "Cu", "Cu", "Cu", "Cu", "Cu", "Cu", "Cu", "Cu", "Cu", "Cu", "Cu", "Cu"], "cartesian_positions_angstrom": [[-11.332, -5.44, -16.044], [-5.405, 2.312, -16.056], [-7.972, 3.299, -16.021], [-7.985, -6.063, -15.975], [-4.001, -4.168, -15.896], [-6.653, -0.808, -15.947], [-3.395, -1.516, -15.917], [-7.386, -3.453, -15.888], [-5.28, -7.27, -15.874], [-2.576, 1.15, -15.905], [-9.363, 0.36, -15.836], [-10.586, -2.531, -15.794], [-4.601, 0.481, -14.594], [-6.086, 4.252, -14.579], [-4.328, -9.457, -14.526], [-7.289, 1.195, -14.519], [-6.167, -5.24, -14.379], [-9.336, -4.39, -14.446], [-7.404, -8.126, -14.48], [-1.309, -0.7, -14.495], [-5.466, -2.541, -14.448], [-3.314, -6.123, -14.372], [-2.208, -3.291, -14.332], [-8.438, -1.578, -14.257], [-5.291, -7.599, -13.125], [-7.938, 3.163, -13.073], [-3.599, -1.325, -13.172], [-8.426, -6.135, -12.748], [-2.433, 1.166, -12.8], [-5.338, 2.392, -12.607], [-10.489, -2.663, -12.578], [-6.183, -0.542, -12.548], [-9.342, 0.581, -12.56], [-7.272, -3.613, -12.448], [-11.409, -5.539, -12.51], [-4.224, -3.721, -12.18], [-3.72, -6.29, -11.806], [-8.37, -1.569, -11.616], [-7.148, -8.089, -11.439], [-1.715, -1.81, -11.562], [-4.684, -8.613, -10.456], [-1.655, 0.446, -10.48], [-10.257, -4.094, -10.267], [-4.134, -0.763, -10.433], [-5.786, 1.257, -10.262], [-8.024, -5.622, -10.244], [-6.042, -3.955, -10.103], [-1.99, -3.942, -10.094], [-7.497, 5.017, -10.019], [-7.963, 0.182, -9.868], [-4.065, -5.262, -9.6], [-6.114, -8.645, -8.216], [-5.838, 2.7, -8.07], [-10.042, -2.845, -8.049], [-6.004, -2.748, -7.96], [-8.011, -7.012, -8.114], [-1.982, -2.754, -7.911], [-4.046, -7.097, -8.047], [-3.982, -1.384, -8.018], [-8.05, -1.39, -8.004], [-7.861, 4.088, -7.868], [-4.01, 0.0, -6.015], [-6.015, -4.253, -6.015], [-8.019, -5.671, -6.015], [-6.015, 1.418, -6.015], [-4.01, -11.341, -6.015], [-2.005, -4.253, -6.015], [-4.01, -5.671, -6.015], [-2.005, 1.418, -6.015], [-8.019, 0.0, -6.015], [-10.024, -4.253, -6.015], [-6.015, -8.506, -4.01], [-4.01, -1.418, -4.01], [-6.015, -2.835, -4.01], [-8.019, -7.088, -4.01], [-10.024, -2.835, -4.01], [-8.019, 4.253, -4.01], [-2.005, -2.835, -4.01], [-4.01, -7.088, -4.01], [-6.015, 2.835, -4.01], [-8.019, -1.418, -4.01], [-4.01, -5.671, -2.005], [-2.005, 1.418, -2.005], [-4.01, 0.0, -2.005], [-6.015, -4.253, -2.005], [-8.019, 0.0, -2.005], [-10.024, -4.253, -2.005], [0.0, 0.0, -2.005], [-2.005, -4.253, -2.005], [-8.019, -5.671, -2.005], [-6.015, 1.418, -2.005], [-2.005, -2.835, 0.0], [-4.01, -7.088, 0.0], [-6.015, -8.506, 0.0], [-4.01, -1.418, 0.0], [-6.015, 2.835, 0.0], [-8.019, -1.418, 0.0], [-10.024, -2.835, 0.0], [-8.019, 4.253, 0.0], [-6.015, -2.835, 0.0], [-8.019, -7.088, 0.0], [0.0, 0.0, 2.005], [-2.005, -4.253, 2.005], [-4.01, -5.671, 2.005], [-6.015, -9.924, 2.005], [-8.019, -5.671, 2.005], [-6.015, 1.418, 2.005], [-8.019, 0.0, 2.005], [-10.024, -4.253, 2.005], [-4.01, 0.0, 2.005], [-6.015, -4.253, 2.005], [-10.024, -2.835, 4.01], [-8.019, 4.253, 4.01], [-2.005, -2.835, 4.01], [-4.01, -7.088, 4.01], [-6.015, -2.835, 4.01], [-8.019, -7.088, 4.01], [-6.015, 2.835, 4.01], [-8.019, -1.418, 4.01], [-6.015, -8.506, 4.01], [-4.01, -1.418, 4.01], [-8.019, 0.0, 6.015], [-10.024, -4.253, 6.015], [0.0, 0.0, 6.015], [-2.005, -4.253, 6.015], [-4.01, 0.0, 6.015], [-6.015, -4.253, 6.015], [-8.019, -5.671, 6.015], [-6.015, 1.418, 6.015], [-4.01, -5.671, 6.015], [-2.005, 1.418, 6.015], [-8.043, 4.221, 7.961], [-3.997, -1.402, 7.992], [-7.988, -7.058, 8.015], [-7.998, -1.405, 8.035], [-4.056, -7.113, 8.092], [-5.991, 2.9, 8.001], [-10.04, -2.787, 8.014], [-5.964, -2.827, 7.961], [-2.034, -2.87, 8.049], [-6.052, -8.588, 8.097], [-7.955, -5.476, 9.892], [-8.029, 5.621, 9.93], [-7.988, 0.043, 10.036], [-10.071, -4.232, 10.003], [-5.97, 1.439, 10.039], [-4.147, -0.29, 10.179], [-4.048, -5.72, 10.138], [-5.915, -4.118, 10.006], [-2.102, 1.248, 10.131], [-2.032, -4.296, 10.132], [-5.319, -2.162, 11.537], [-8.077, 4.011, 11.759], [-7.681, -6.809, 11.851], [-7.689, -1.421, 12.025], [-10.203, -3.234, 12.241], [-6.107, -8.79, 12.27], [-2.205, -3.046, 12.28], [-3.913, -6.939, 12.447], [-5.989, 2.364, 12.396], [-11.599, -5.405, 13.299], [-4.697, -3.782, 13.358], [-7.057, 0.417, 13.528], [-9.39, -6.843, 13.67], [-6.29, -5.934, 13.755], [-3.828, -0.642, 13.754], [-9.315, -1.584, 14.136], [-7.875, 2.946, 14.29], [-9.384, 0.938, 14.184], [-6.051, -1.741, 14.455], [-7.606, -3.921, 14.581], [-4.85, 1.412, 14.636], [-4.838, -8.378, 14.675], [-3.687, -5.686, 14.796], [-2.826, -2.681, 14.881], [-1.705, 0.128, 14.857], [-10.207, -3.929, 14.983], [-7.519, -7.652, 15.154], [-7.066, 5.035, 15.628], [-5.141, -3.731, 16.252], [-7.07, 0.269, 16.244], [-4.13, -0.784, 16.432], [-8.616, -5.556, 16.497], [-5.74, 3.077, 16.541], [-5.67, -6.452, 16.611], [-8.156, -2.63, 16.614], [-2.906, -7.488, 16.636], [-1.766, -4.513, 16.662], [-1.021, -1.77, 16.78], [-2.895, 1.914, 16.785], [-4.205, -10.13, 16.934], [-3.13, -2.694, 17.936], [-6.15, -1.799, 17.84], [-5.079, 1.049, 17.976], [-3.706, -5.356, 17.991], [-10.064, -3.863, 18.03], [-7.596, 2.17, 18.053], [-6.935, -4.514, 18.093], [-8.972, -0.74, 18.094], [-6.874, 4.895, 18.149], [-2.298, -0.084, 18.175], [-7.556, -7.278, 18.171], [-5.043, -8.26, 18.264], [-5.626, -6.199, 19.384], [-2.931, -7.438, 19.295], [-8.236, -2.772, 19.312], [-3.003, 1.969, 19.395], [-4.302, -10.424, 19.437], [-8.877, -5.552, 19.324], [-4.325, -0.937, 19.275], [-0.926, -1.765, 19.351], [-5.554, 3.124, 19.287], [-4.999, -3.596, 19.236], [-1.627, -4.332, 19.282], [-6.979, 0.094, 19.233], [-7.657, -7.274, 20.771], [-4.967, -8.339, 20.796], [-10.213, -3.784, 20.687], [-4.993, 1.067, 20.72], [-2.244, -0.037, 20.788], [-6.915, 4.843, 20.74], [-6.222, -1.862, 20.676], [-2.978, -2.659, 20.688], [-7.652, 2.16, 20.7], [-6.968, -4.536, 20.781], [-3.66, -5.331, 20.666], [-8.973, -0.755, 20.737], [-5.535, -6.236, 22.17], [-2.944, -7.403, 22.106], [-8.358, -2.838, 22.156], [-2.985, 2.01, 22.171], [-4.321, -10.459, 22.14], [-8.958, -5.526, 22.168], [-4.361, -0.978, 22.175], [-0.924, -1.761, 22.164], [-5.536, 3.153, 22.162], [-4.956, -3.61, 22.135], [-1.55, -4.341, 22.123], [-6.964, 0.137, 22.16], [-7.548, -7.219, 23.391], [-4.98, -8.379, 23.39], [-10.353, -3.825, 23.348], [-4.971, 1.082, 23.411], [-2.332, -0.049, 23.408], [-6.947, 4.849, 23.365], [-6.352, -1.921, 23.378], [-2.953, -2.65, 23.352], [-7.54, 2.223, 23.369], [-6.974, -4.566, 23.384], [-3.519, -5.3, 23.331], [-8.964, -0.76, 23.391], [-5.656, -6.317, 24.798], [-2.955, -7.408, 24.724], [-8.243, -2.819, 24.816], [-2.968, 2.037, 24.834], [-4.228, -10.433, 24.773], [-8.971, -5.525, 24.8], [-4.226, -0.919, 24.85], [-0.938, -1.754, 24.826], [-5.665, 3.137, 24.814], [-4.953, -3.626, 24.733], [-1.626, -4.368, 24.769], [-6.956, 0.157, 24.842], [-7.615, -7.228, 26.256], [-4.959, -8.424, 26.164], [-10.332, -3.777, 26.16], [-4.961, 1.122, 26.264], [-2.28, 0.001, 26.259], [-6.969, 4.856, 26.218], [-6.242, -1.923, 26.202], [-2.993, -2.658, 26.24], [-7.564, 2.212, 26.292], [-6.98, -4.592, 26.197], [-3.533, -5.31, 26.087], [-8.972, -0.786, 26.205]]}, "structure_relaxed_in_r2scan": {"lattice_angstrom": [[-8.019, 5.671, 0.0], [-4.01, -11.341, 0.0], [-1.632, 7.359, 43.371]], "species": ["Cu", "Cu", "Cu", "Cu", "Cu", "Cu", "Cu", "Cu", "Cu", "Cu", "Cu", "Cu", "Ti", "Ti", "Ti", "Ti", "Ti", "Ti", "Ti", "Ti", "Ti", "Ti", "Ti", "Ti", "Ga", "As", "Ga", "Ga", "Ti", "Ti", "Ti", "Ti", "Ti", "Ti", "Ti", "Ti", "As", "As", "As", "Ti", "Ti", "As", "As", "Ga", "As", "Ga", "As", "As", "Ga", "Ga", "Ga", "Ga", "Ga", "Ga", "Ga", "As", "Ga", "As", "As", "As", "As", "Ga", "As", "Ga", "As", "Ga", "As", "Ga", "As", "Ga", "As", "Ga", "As", "Ga", "As", "Ga", "As", "Ga", "As", "Ga", "As", "Ga", "As", "Ga", "As", "Ga", "As", "Ga", "As", "Ga", "As", "Ga", "As", "Ga", "As", "Ga", "As", "Ga", "As", "Ga", "As", "Ga", "As", "Ga", "As", "Ga", "As", "Ga", "As", "Ga", "As", "Ga", "As", "Ga", "As", "Ga", "As", "Ga", "As", "Ga", "As", "Ga", "As", "Ga", "As", "Ga", "As", "Ga", "As", "Ga", "As", "As", "As", "As", "As", "As", "Ga", "Ga", "Ga", "Ga", "Ga", "Ga", "Ga", "Ga", "As", "As", "Ga", "Ga", "As", "As", "As", "Ga", "Ga", "As", "As", "Ga", "Ga", "Ga", "As", "As", "As", "Ga", "Ga", "Ti", "Ti", "As", "Ti", "Ti", "As", "Ti", "As", "Ti", "Ti", "Ti", "Ti", "Ti", "Ti", "As", "Ga", "Ti", "Ti", "Ti", "Ti", "Ti", "Ti", "Ti", "Ti", "Ti", "Ti", "Ti", "Ti", "Cu", "Cu", "Cu", "Cu", "Cu", "Cu", "Cu", "Cu", "Cu", "Cu", "Cu", "Cu", "Cu", "Cu", "Cu", "Cu", "Cu", "Cu", "Cu", "Cu", "Cu", "Cu", "Cu", "Cu", "Ti", "Ti", "Ti", "Ti", "Ti", "Ti", "Ti", "Ti", "Ti", "Ti", "Ti", "Ti", "Cu", "Cu", "Cu", "Cu", "Cu", "Cu", "Cu", "Cu", "Cu", "Cu", "Cu", "Cu", "Cu", "Cu", "Cu", "Cu", "Cu", "Cu", "Cu", "Cu", "Cu", "Cu", "Cu", "Cu", "Ti", "Ti", "Ti", "Ti", "Ti", "Ti", "Ti", "Ti", "Ti", "Ti", "Ti", "Ti", "Cu", "Cu", "Cu", "Cu", "Cu", "Cu", "Cu", "Cu", "Cu", "Cu", "Cu", "Cu"], "cartesian_positions_angstrom": [[-11.339, -5.432, -16.039], [-5.372, 2.319, -16.033], [-8.048, 3.283, -16.034], [-8.067, -6.083, -15.988], [-4.051, -4.215, -15.918], [-6.543, -0.772, -15.924], [-3.396, -1.517, -15.93], [-7.377, -3.45, -15.888], [-5.283, -7.263, -15.867], [-2.487, 1.221, -15.9], [-9.36, 0.367, -15.846], [-10.508, -2.495, -15.804], [-4.539, 0.476, -14.609], [-6.181, 4.226, -14.551], [-4.274, -9.431, -14.526], [-7.296, 1.241, -14.557], [-6.234, -5.253, -14.366], [-9.326, -4.387, -14.46], [-7.425, -8.093, -14.465], [-1.306, -0.697, -14.487], [-5.409, -2.572, -14.434], [-3.31, -6.105, -14.372], [-2.243, -3.289, -14.338], [-8.396, -1.571, -14.287], [-5.295, -7.566, -13.179], [-7.989, 3.134, -13.046], [-3.576, -1.312, -13.154], [-8.463, -6.138, -12.744], [-2.405, 1.182, -12.808], [-5.384, 2.334, -12.632], [-10.487, -2.636, -12.607], [-6.189, -0.537, -12.637], [-9.292, 0.623, -12.594], [-7.245, -3.6, -12.432], [-11.442, -5.542, -12.494], [-4.208, -3.66, -12.097], [-3.742, -6.264, -11.834], [-8.366, -1.546, -11.634], [-7.178, -8.093, -11.501], [-1.708, -1.82, -11.531], [-4.757, -8.584, -10.492], [-1.681, 0.449, -10.459], [-10.342, -4.044, -10.28], [-4.147, -0.781, -10.418], [-5.777, 1.234, -10.23], [-8.049, -5.575, -10.242], [-6.024, -3.974, -10.063], [-1.945, -3.941, -10.074], [-7.47, 4.972, -10.036], [-7.958, 0.165, -9.884], [-4.036, -5.271, -9.614], [-6.133, -8.618, -8.197], [-5.831, 2.682, -8.078], [-10.058, -2.853, -8.07], [-6.018, -2.749, -7.955], [-8.026, -6.997, -8.115], [-1.965, -2.754, -7.915], [-4.038, -7.093, -8.036], [-3.986, -1.403, -8.004], [-8.063, -1.394, -8.004], [-7.853, 4.087, -7.858], [-4.01, 0.0, -6.015], [-6.015, -4.253, -6.015], [-8.019, -5.671, -6.015], [-6.015, 1.418, -6.015], [-4.01, -11.341, -6.015], [-2.005, -4.253, -6.015], [-4.01, -5.671, -6.015], [-2.005, 1.418, -6.015], [-8.019, 0.0, -6.015], [-10.024, -4.253, -6.015], [-6.015, -8.506, -4.01], [-4.01, -1.418, -4.01], [-6.015, -2.835, -4.01], [-8.019, -7.088, -4.01], [-10.024, -2.835, -4.01], [-8.019, 4.253, -4.01], [-2.005, -2.835, -4.01], [-4.01, -7.088, -4.01], [-6.015, 2.835, -4.01], [-8.019, -1.418, -4.01], [-4.01, -5.671, -2.005], [-2.005, 1.418, -2.005], [-4.01, 0.0, -2.005], [-6.015, -4.253, -2.005], [-8.019, 0.0, -2.005], [-10.024, -4.253, -2.005], [0.0, 0.0, -2.005], [-2.005, -4.253, -2.005], [-8.019, -5.671, -2.005], [-6.015, 1.418, -2.005], [-2.005, -2.835, 0.0], [-4.01, -7.088, 0.0], [-6.015, -8.506, 0.0], [-4.01, -1.418, 0.0], [-6.015, 2.835, 0.0], [-8.019, -1.418, 0.0], [-10.024, -2.835, 0.0], [-8.019, 4.253, 0.0], [-6.015, -2.835, 0.0], [-8.019, -7.088, 0.0], [0.0, 0.0, 2.005], [-2.005, -4.253, 2.005], [-4.01, -5.671, 2.005], [-6.015, -9.924, 2.005], [-8.019, -5.671, 2.005], [-6.015, 1.418, 2.005], [-8.019, 0.0, 2.005], [-10.024, -4.253, 2.005], [-4.01, 0.0, 2.005], [-6.015, -4.253, 2.005], [-10.024, -2.835, 4.01], [-8.019, 4.253, 4.01], [-2.005, -2.835, 4.01], [-4.01, -7.088, 4.01], [-6.015, -2.835, 4.01], [-8.019, -7.088, 4.01], [-6.015, 2.835, 4.01], [-8.019, -1.418, 4.01], [-6.015, -8.506, 4.01], [-4.01, -1.418, 4.01], [-8.019, 0.0, 6.015], [-10.024, -4.253, 6.015], [0.0, 0.0, 6.015], [-2.005, -4.253, 6.015], [-4.01, 0.0, 6.015], [-6.015, -4.253, 6.015], [-8.019, -5.671, 6.015], [-6.015, 1.418, 6.015], [-4.01, -5.671, 6.015], [-2.005, 1.418, 6.015], [-8.039, 4.212, 7.938], [-3.993, -1.398, 7.986], [-7.989, -7.059, 8.014], [-8.003, -1.403, 8.035], [-4.055, -7.11, 8.084], [-5.99, 2.891, 8.012], [-10.038, -2.792, 8.027], [-5.967, -2.814, 7.959], [-2.03, -2.867, 8.052], [-6.049, -8.594, 8.114], [-7.962, -5.477, 9.903], [-8.05, 5.576, 9.937], [-7.998, 0.043, 10.051], [-10.09, -4.254, 10.008], [-5.969, 1.426, 10.023], [-4.146, -0.302, 10.2], [-4.041, -5.706, 10.132], [-5.924, -4.114, 10.0], [-2.101, 1.245, 10.135], [-2.03, -4.272, 10.133], [-5.34, -2.163, 11.553], [-8.057, 3.957, 11.752], [-7.659, -6.878, 11.818], [-7.707, -1.446, 12.018], [-10.177, -3.267, 12.255], [-6.056, -8.837, 12.312], [-2.162, -3.066, 12.324], [-3.835, -6.908, 12.436], [-5.991, 2.357, 12.401], [-11.591, -5.438, 13.282], [-4.623, -3.737, 13.34], [-7.068, 0.411, 13.505], [-9.375, -6.867, 13.626], [-6.163, -5.947, 13.625], [-3.859, -0.629, 13.752], [-9.421, -1.577, 14.097], [-7.883, 2.937, 14.27], [-9.375, 0.928, 14.264], [-6.061, -1.751, 14.447], [-7.535, -4.017, 14.591], [-4.863, 1.407, 14.714], [-4.741, -8.347, 14.641], [-3.734, -5.656, 14.847], [-2.842, -2.684, 14.936], [-1.695, 0.161, 14.818], [-10.14, -3.954, 14.98], [-7.538, -7.645, 15.118], [-7.074, 5.028, 15.586], [-5.126, -3.709, 16.281], [-7.116, 0.261, 16.23], [-4.107, -0.763, 16.442], [-8.704, -5.595, 16.527], [-5.792, 3.056, 16.522], [-5.742, -6.431, 16.558], [-8.123, -2.623, 16.563], [-2.875, -7.444, 16.598], [-1.842, -4.552, 16.679], [-1.003, -1.79, 16.736], [-2.868, 1.953, 16.747], [-4.171, -10.092, 16.872], [-3.124, -2.684, 17.94], [-6.127, -1.777, 17.869], [-5.066, 1.067, 17.962], [-3.805, -5.387, 17.997], [-10.042, -3.807, 18.03], [-7.662, 2.126, 18.056], [-6.937, -4.514, 18.07], [-8.929, -0.747, 18.098], [-6.893, 4.916, 18.127], [-2.224, -0.053, 18.126], [-7.627, -7.298, 18.155], [-5.014, -8.223, 18.215], [-5.708, -6.226, 19.368], [-2.917, -7.42, 19.294], [-8.182, -2.767, 19.306], [-2.985, 1.98, 19.363], [-4.248, -10.373, 19.396], [-8.89, -5.532, 19.325], [-4.252, -0.898, 19.265], [-0.932, -1.768, 19.336], [-5.63, 3.122, 19.277], [-4.995, -3.594, 19.254], [-1.704, -4.372, 19.288], [-6.952, 0.111, 19.246], [-7.716, -7.3, 20.753], [-4.973, -8.328, 20.774], [-10.167, -3.75, 20.69], [-4.988, 1.089, 20.706], [-2.185, -0.002, 20.759], [-6.933, 4.861, 20.728], [-6.171, -1.833, 20.669], [-2.974, -2.657, 20.695], [-7.705, 2.143, 20.698], [-6.969, -4.538, 20.765], [-3.72, -5.364, 20.668], [-8.964, -0.753, 20.734], [-5.611, -6.27, 22.161], [-2.949, -7.405, 22.109], [-8.288, -2.803, 22.148], [-2.977, 2.01, 22.161], [-4.257, -10.413, 22.137], [-8.965, -5.522, 22.149], [-4.285, -0.934, 22.158], [-0.93, -1.758, 22.152], [-5.618, 3.138, 22.156], [-4.957, -3.61, 22.119], [-1.622, -4.37, 22.124], [-6.958, 0.14, 22.152], [-7.627, -7.249, 23.376], [-4.976, -8.38, 23.385], [-10.282, -3.788, 23.354], [-4.974, 1.092, 23.388], [-2.25, -0.01, 23.394], [-6.956, 4.858, 23.369], [-6.273, -1.885, 23.365], [-2.96, -2.647, 23.358], [-7.615, 2.197, 23.364], [-6.98, -4.562, 23.379], [-3.594, -5.33, 23.328], [-8.967, -0.758, 23.38], [-5.723, -6.348, 24.782], [-2.956, -7.392, 24.728], [-8.18, -2.776, 24.802], [-2.969, 2.045, 24.829], [-4.166, -10.401, 24.787], [-8.972, -5.529, 24.791], [-4.163, -0.874, 24.826], [-0.943, -1.756, 24.826], [-5.721, 3.102, 24.807], [-4.956, -3.634, 24.728], [-1.692, -4.398, 24.773], [-6.956, 0.16, 24.831], [-7.684, -7.247, 26.248], [-4.947, -8.417, 26.161], [-10.246, -3.731, 26.149], [-4.964, 1.105, 26.258], [-2.202, 0.043, 26.26], [-6.966, 4.85, 26.206], [-6.158, -1.876, 26.193], [-3.016, -2.65, 26.219], [-7.636, 2.172, 26.281], [-6.997, -4.577, 26.188], [-3.618, -5.35, 26.101], [-8.968, -0.777, 26.199]]}}], "notes_on_the_results": {"notes": ["in cell 1 the two interfaces together are rich in the semiconductor's anions, as the search could choose among a face's endings and add atoms; a real contact with fewer to draw on could have another barrier", "in all of its cells the two crystals have mixed, so the interface isn't abrupt: the barrier there is that of the mixed layer found, and not of the contact's own crystal and face, and the interface energy includes the heat of that reaction, as far as this thin cell and short search let it go", "the search could add or remove atoms at the chemical potentials given, as if from a reservoir, and the interface energy includes what that gained; had the two crystals been their only source, with pure elements left over, the same cells would give 0.52 J/m², or less if those elements reacted in turn", "the calculated gap is 0.2 to 0.4 eV narrower than the measured one"]}, "run_times": ["structure search with the learned potential PET-MAD, 3 runs (214 to 275 atoms): 827 to 1,327 s each on 16 vCPUs (Intel Xeon).", "r²SCAN relaxation in our DFT code, 3 runs (214 to 275 atoms): 428 to 2,126 s each on 60 vCPUs (AMD EPYC, Intel Xeon).", "r²SCAN single point in our DFT code (214 atoms): 920 s on 60 vCPUs (AMD EPYC).", "r²SCAN single point in our DFT code, 2 runs (223 to 275 atoms): 303 to 1,198 s each on 60 vCPUs (AMD EPYC, Intel Xeon)."]}